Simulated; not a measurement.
{"formula": "AgSnSbSe3", "space_group": "P2_1/m", "property": "relaxed structure and formation energy", "method": {"name": "r²SCAN+rVV10", "program": "dft"}, "notes": ["A learned potential took the relaxation's first steps, and DFT finished it. No distortion of lower symmetry was looked for, except any that an order of spins or orbitals brings, so the crystal may be unstable against one.", "The values with spin–orbit coupling rest on a further run, with no atom moved. All the others leave it out.", "The hull is built from a list of measured and predicted phases of these elements, in the same method. Most of those were relaxed by a learned potential and then loosely by DFT, which in a few left the potential's cell as it was.", "In our tests the cohesive energies of 22 transition metals missed by 0.4 eV per atom on average, and a compound carries its elements' errors in proportion.", "A label such as Se1 counts that element's sites, in the structure's order.", "Our list of phases has no other structure of this formula, so none was compared.", "r²SCAN+rVV10 puts Cu's and Ag's filled d levels too high, so such a compound's gap is typically 0.6 to 1.1 eV too narrow, and can close."], "caution": "Some of these results are doubtful; see the notes after them.", "structure": {"cell": {"a": 8.505, "b": 4.016, "c": 9.248, "beta": 100.44}, "sites": [["Ag", "2e", 0.0747, 0.25, 0.0951], ["Sn", "2e", 0.2102, 0.25, 0.7746], ["Sb", "2e", 0.6836, 0.25, 0.6278], ["Se", "2e", 0.1001, 0.25, 0.3839], ["Se", "2e", 0.5785, 0.25, 0.3384], ["Se", "2e", 0.74, 0.25, -0.0028]], "relaxed_in": "r²SCAN+rVV10", "before_relaxation": {"source": "a calculated one from the Alexandria database", "space_group": "P2_1/m", "cell": {"a": 8.815, "b": 4.044, "c": 9.33, "beta": 97.9}, "sites": [["Ag", "2e", 0.0699, 0.25, 0.1], ["Sn", "2e", 0.1974, 0.25, 0.7679], ["Sb", "2e", 0.6751, 0.25, 0.6313], ["Se", "2e", 0.1133, 0.25, 0.3872], ["Se", "2e", 0.5861, 0.25, 0.3447], ["Se", "2e", 0.7528, 0.25, 0.0058]]}}, "values": {"formation_energy_eV_per_atom": -0.246, "energy_above_hull_meV_per_atom": 73, "cohesive_energy_eV_per_atom": 3.17, "band_gap_eV": 0.67, "gap_is_direct": false, "least_direct_gap_eV": 0.89, "density_g_per_cm3": 6.26, "volume_Å3_per_atom": 25.89, "magnetic_order": "none", "formation_energy_with_spin_orbit_eV_per_atom": -0.239, "band_gap_with_spin_orbit_eV": 0.64, "least_direct_gap_with_spin_orbit_eV": 0.83, "dimensions_of_bonding": 3, "is_polar": false, "nearest_neighbours_Å": {"Ag–Se": 2.64, "Sb–Se": 2.66, "Sn–Se": 2.89}, "neighbours": {"Ag": "4 Se (1 at 2.64, 2 at 2.78 and 1 at 2.83 Å), 2 Ag at 2.82 Å and 3 Sn (1 at 3.37 and 2 at 3.52 Å) [AgSe₄ tetrahedron, angles 92 to 120°]", "Sn": "6 Se (2 at 2.89, 2 at 3.01 and 2 at 3.43 Å) and 3 Ag (1 at 3.37 and 2 at 3.52 Å) [1 more Se at 3.57 Å]", "Sb": "6 Se at 2.66 to 3.36 Å", "Se1": "1 Ag at 2.64 Å, 2 Sb at 2.74 Å and 2 Sn at 3.43 Å", "Se2": "3 Sb (1 at 2.66 and 2 at 3.06 Å) and 2 Sn at 3.01 Å", "Se3": "3 Ag (2 at 2.78 and 1 at 2.83 Å), 2 Sn at 2.89 Å and 1 Sb at 3.36 Å"}, "shortest_distances_of_other_pairs_Å": {"Ag–Sb": 3.59}, "lowest_mixture_of_other_formulas": [{"formula": "Sb2Se3", "space_group": "Pnma", "share_of_atoms": 0.417, "formation_energy_eV_per_atom": -0.289, "structure_is_from": "the Materials Project"}, {"formula": "AgSnSe2", "space_group": "R-3m", "share_of_atoms": 0.333, "formation_energy_eV_per_atom": -0.357, "structure_is_from": "the Materials Project"}, {"formula": "SnSe", "space_group": "Pnma", "share_of_atoms": 0.167, "formation_energy_eV_per_atom": -0.478, "structure_is_from": "the Materials Project"}, {"formula": "Ag", "share_of_atoms": 0.083}], "energy_above_that_mixture_meV_per_atom": 73}, "notes_on_the_results": {"notes": ["With a gap as narrow as this crystal's, r²SCAN+rVV10 can put the wrong valley lowest, as it does in Ge.", "Through its 4 Se, Ag shares edges with 2 Ag, 3 Sn and 2 Sb, and corners with 2 Ag (Ag–Se–Ag 92°), 2 Sn and 1 Sb. Through its 6 Se, Sn shares faces with 2 Sn, edges with 3 Ag and 2 Sb, and corners with 2 Ag and 8 Sb. Through its 6 Se, Sb shares edges with 2 Ag, 2 Sn and 4 Sb, and corners with 1 Ag and 8 Sn.", "The strongest bonds, judged by their lengths, form a three-dimensional network, which would be layers without the Sb–Se bonds of 3.06 Å or more.", "The formation energy is relative to fcc Ag, grey Sn, rhombohedral Sb and trigonal Se.", "No moments survive from a start with parallel spins.", "The band gap is indirect, from a point near k = (0.17, 0.04, −0.23) to a point near k = (0.21, 0.4, 0.33). The least direct gap lies at a point near k = (0, 0.08, 0.5). Here k is in the reciprocal axes of the conventional cell."], "on_the_method": {"known_error": "On compounds with a large volume per atom in our tests, it missed measured formation enthalpies by 0.06 eV per atom and volumes by 1.7% on average. Its competing phases and elements may have used any of our builds. Put on one zero, their energies agreed within 0.13 meV per atom in nine of ten, but about one magnetic run in fifty ended in another state."}}, "run_times": {"relaxation_and_ground_state": ["The learned potential PET-MAD, first guess at the structure, which DFT may not use (12 atoms): 15 s on 4 vCPUs (AMD EPYC).", "r²SCAN+rVV10 single point, 2 runs (12 atoms, 36 k-points): 11 s and 21 s (spin-polarised) on 4 vCPUs (AMD EPYC).", "r²SCAN+rVV10 single point (12 atoms, 144 k-points): 13 s on 16 vCPUs (AMD EPYC).", "r²SCAN+rVV10 relaxation, 3 runs (12 atoms): from 9 s (72 k-points, 2 steps) to 28 s (72 k-points, 13 steps) on 16 vCPUs (AMD EPYC), summing to 56 s.", "r²SCAN+rVV10 single point with band energies, 4 runs (12 atoms, 72 k-points): from 11 s (bands at 57 k-points) to 14 s (bands at 148 k-points) on 16 vCPUs (AMD EPYC), summing to 50 s.", "r²SCAN+rVV10 single point with band energies (12 atoms, 72 k-points, bands at 9 k-points): 13 s on 4 vCPUs (AMD EPYC).", "r²SCAN+rVV10+SOC single point with band energies (12 atoms, 36 k-points, bands at 17 k-points): 19 s on 16 vCPUs (AMD EPYC).", "Together these used 41 vCPU-minutes."]}}